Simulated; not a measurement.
{"formula": "KTaOI4", "space_group": "C2", "property": "relaxed structure and formation energy", "method": {"name": "r²SCAN+rVV10", "program": "our DFT code", "known_error": "On layered crystals in our tests, it missed measured formation enthalpies by 0.08 eV per atom and volumes by 1.9% on average. Its competing phases and elements may have used any of our builds. Put on one zero, their energies agreed within 0.13 meV per atom in nine of ten, but about one magnetic run in fifty ended in another state."}, "notes": ["A learned potential took the relaxation's first steps, and DFT finished it. No distortion of lower symmetry was looked for, except any that an order of spins or orbitals brings, so the crystal may be unstable against one.", "The values with spin–orbit coupling rest on a further run, with no atom moved. All the others leave it out. In our tests on six compounds, our DFT code and VASP differed by 0.01 eV per atom on average in the coupling's effect on the formation energy.", "The hull is built from a list of measured and predicted phases of these elements, in the same method. Most of those were relaxed by a learned potential and then loosely by DFT, which in a few left the potential's cell as it was.", "In our tests the cohesive energies of 22 transition metals missed by 0.4 eV per atom on average, and a compound carries its elements' errors in proportion.", "A label such as I1 counts that element's sites, in the structure's order.", "The formation energy is relative to bcc K, bcc Ta, O₂ molecules and solid I₂.", "Our list of phases has no other structure of this formula, so none was compared.", "The gap of a halide in r²SCAN+rVV10 is typically 25 to 35% too narrow, by our tests."], "values": {"formation_energy_eV_per_atom": -1.369, "energy_above_hull_meV_per_atom": 19, "cohesive_energy_eV_per_atom": 3.93, "band_gap_eV": 1.11, "gap_is_direct": false, "least_direct_gap_eV": 1.14, "density_g_per_cm3": 5.46, "volume_Å3_per_atom": 32.32, "magnetic_order": "none", "formation_energy_with_spin_orbit_eV_per_atom": -1.358, "band_gap_with_spin_orbit_eV": 1.04, "least_direct_gap_with_spin_orbit_eV": 1.06, "dimensions_of_bonding": 2, "is_polar": true, "nearest_neighbours_Å": {"Ta–O": 1.83, "Ta–I": 2.77, "K–I": 3.5}, "neighbours": {"K": "8 I (2 at 3.50, 2 at 3.51 and 4 at 3.55 Å) [KI₈ cube]", "Ta": "2 O at 1.83 and 2.13 Å (180° apart) and 4 I (2 at 2.77 and 2 at 2.78 Å) [TaO₂I₄ octahedron, uneven bonds, angles 86 to 94°]", "O": "2 Ta at 1.83 and 2.13 Å (180° apart)", "I1": "1 Ta at 2.77 Å and 2 K at 3.50 and 3.51 Å", "I2": "1 Ta at 2.78 Å and 2 K at 3.55 Å"}, "shortest_distances_of_other_pairs_Å": {"K–K": 3.96, "Ta–Ta": 3.96}, "lowest_mixture_of_other_formulas": [{"formula": "TaI5", "space_group": "Pnma", "share_of_atoms": 0.429, "formation_energy_eV_per_atom": -0.528, "structure_is_from": "the Materials Project"}, {"formula": "KI", "space_group": "Fm-3m", "share_of_atoms": 0.286, "formation_energy_eV_per_atom": -1.693, "structure_is_from": "the Materials Project"}, {"formula": "TaO2I", "space_group": "Cmcm", "share_of_atoms": 0.286, "formation_energy_eV_per_atom": -2.373, "structure_is_by_analogy": true}], "energy_above_that_mixture_meV_per_atom": 19}, "structure": {"cell": {"a": 14.597, "b": 3.963, "c": 8.162, "beta": 106.59}, "sites": [["K", "2a", 0, 0, 0], ["Ta", "2b", 0, 0.457, 0.5], ["O", "2b", 0, 0.995, 0.5], ["I", "4c", 0.14, 0.5017, 0.3326], ["I", "4c", 0.1434, 0.5007, 0.8087]], "relaxed_in": "r²SCAN+rVV10", "before_relaxation": {"source": "a calculated one from the Alexandria database", "space_group": "C2", "cell": {"a": 15.979, "b": 4.027, "c": 8.386, "beta": 105.56}, "sites": [["K", "2a", 0, 0, 0], ["Ta", "2b", 0, 0.4527, 0.5], ["O", "2b", 0, 0.9955, 0.5], ["I", "4c", 0.129, 0.5009, 0.3332], ["I", "4c", 0.1302, 0.5004, 0.7985]]}}, "notes_on_the_results": {"notes": ["Through its 2 O and 4 I, Ta shares corners with 2 Ta (Ta–O–Ta 180°). That count leaves out K.", "The strongest bonds, judged by their lengths, form layers, and the shortest contact between those is I–I at 4.09 Å.", "No moments survive from a start with parallel spins.", "The band gap is indirect, from a point near k = (0.73, 0, −0.2) to Γ. The least direct gap lies at Γ. Here k is in the reciprocal axes of the conventional cell."]}, "run_times": {"relaxation_and_ground_state": ["The learned potential PET-MAD, first guess at the structure, which DFT may not use (7 atoms): 15 s on 4 vCPUs (AMD EPYC).", "Our DFT code, r²SCAN+rVV10 single point, 2 runs (7 atoms, 36 k-points): 10 s and 18 s (spin-polarised) on 4 vCPUs (Intel Xeon).", "Our DFT code, r²SCAN+rVV10 relaxation (7 atoms, 36 k-points, 8 steps): 53 s on 4 vCPUs (Intel Xeon).", "Our DFT code, r²SCAN+rVV10 relaxation (7 atoms, 200 k-points, 5 steps): 35 s on 16 vCPUs (Intel Xeon).", "Our DFT code, r²SCAN+rVV10 single point with band energies (7 atoms, 36 k-points, bands at 99 k-points): 8 s on 16 vCPUs (Intel Xeon).", "Our DFT code, r²SCAN+rVV10 single point with band energies (7 atoms, 36 k-points, bands at 41 k-points): 8 s on 4 vCPUs (AMD EPYC).", "Our DFT code, r²SCAN+rVV10+SOC single point with band energies (7 atoms, 36 k-points, bands at 10 k-points): 7 s on 16 vCPUs (AMD EPYC).", "Together these used 20 vCPU-minutes."]}}